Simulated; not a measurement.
{"film": "amorphous In–Hf–Zn oxide (In:Hf:Zn = 3:1:2)", "defect": "one added H", "series": "Added H atoms in amorphous In–Hf–Zn oxide (In:Hf:Zn = 3:1:2), from site to site", "method": "Plane-wave PAW DFT in our DFT code, at the one k-point (¼, ¼, ¼) and at the film's own fixed lattice. r²SCAN found the structures, with the middle of a smooth cutoff at 330 eV in the searches and then at 540 eV. HSE06, DD-PBE0 and HISS are single points at those structures, at 510 eV. DD-PBE0 has 1/ε∞ = 0.251 of exact exchange, by the film's calculated ε∞, and HISS is a double range-separated hybrid. An even number of electrons was relaxed without spin, and then tested for a lower magnetic state in r²SCAN, but in the hybrids only at saddles with a narrow gap. \"HSE06, relaxed\" is no single point, but has each structure converged again in HSE06. At each charge DFT relaxed starting structures about the site, and for a full shell that stayed there a learned potential proposed more. The lowest form at the site was taken, which needn't be the lowest in the cell. Where hops were searched, it then settled, step by step, into any lower minimum that it reaches with its electrons kept, either over less than 0.2 eV or, if that minimum is no hop away, by a way no higher than its lowest hop. Values are for the settled form unless they say otherwise. H was searched throughout one sphere, of radius 3.5 Å about an O, so its forms lie at different places. At +1 it's a hydroxyl. At −1 it was searched as H⁻ on metal, and separately as a hydroxyl beside two electrons that metals trap within 4.2 Å of the H, and a level takes the lower of those in each method unless it says otherwise. That second search mostly began by drawing two metals together as the O between them made way, or by making room for a lone pair on any Sn, Sb or Ge. It had no learned potential, hops or settling, so how fast its form arises is unknown, and charge 0 wasn't started from it. A hop moves an O or H by over 1.5 Å to another site, or changes what an H is bonded to. It keeps any trapped electrons at every minimum and saddle on its way, and in r²SCAN has a barrier back of at least 0.15 eV. Its barrier is r²SCAN's highest saddle over the start, with no zero-point energy or correction for images. Where it has several, those within 0.1 eV of that one were tested too, and some lower ones, as where its prefactor is large. Its rate adds the waiting time over any of them that lengthens the wait by a quarter or more in some method. An untested one may still be the slowest. A rate is along that one way, and counts no time in any minimum but the start. A hop's end may fall further. A single hop may be undone, so these aren't the activation energies of diffusion. Climbing-image nudged elastic bands (NEBs) ran towards the likeliest neighbouring minima. A saddle was sought at each hump, and any that converged was relaxed down both sides, until saddles, or NEBs with no hump, joined the two ends, or a few rounds had run. The lowest hops found are given, with each sort of end in turn. Rates are from harmonic transition-state theory with quantum modes and no thermal expansion, times Skodje and Truhlar's tunnelling factor for a parabolic barrier. A prefactor is one saddle's rate divided by exp(−barrier/kT), so it includes the zero-point energy, which the barrier leaves out. Every method's rate has r²SCAN's prefactor, in which any other mode within 15 cm⁻¹ of zero counts as 15. The modes are the whole cell's, at the lower cutoff. Structures and charges are r²SCAN's. A metal counts as bonded to O and to H within 2.65 and 2.45 Å for In, 2.75 and 2.45 Å for Hf and 2.5 and 2.25 Å for Zn. A bond to O is broken or made if it passes that by 0.15 Å on both sides. Coordinates are in Å from the O, the vacant site, the H or the middle of two H.", "film's_making": "The film is modelled by 6 cubic and periodic cells of 145 atoms, with no surface and no hydrogen of their own. They're fully oxidised (In at +3, Hf at +4, Zn at +2), so no cation dopes them, and they have no carriers. A learned potential cooled each from a melt, at 30 K/ps from 1,900 to 700 K, at no pressure. Its cations began mixed at random, and cells so small can't show whether they would separate. 1 more of this film's cells was dropped for beginning to crystallise. r²SCAN relaxed the cells to zero pressure, though a cube keeps a shear stress, mostly of 1 to 2 GPa, and aged them: it put a vacancy (neutral, and +2) or a proton at each O, or a hydride beside each metal atom, relaxed, undid that and relaxed again, and kept forms that were over 0.04 eV lower with no O–O or metal–metal bond. A wider search can still find lower ones. A sputtered or ALD film isn't made so, and its structure may differ.", "known_errors": "A random sample of defects was repeated, across some tens of amorphous oxides of In or Sn with various other cations. At the same structures, 55 r²SCAN barriers differed in VASP by 0.04 eV (root mean square; 5% of their mean). Against the RPA at the same structures, 227 barriers differed by 14% of their mean in r²SCAN, 8% in HSE06, 7% in DD-PBE0 and 18% in HISS (root mean squares). On average r²SCAN's were 7% lower, and HISS's 7% higher. The following tests are of the same methods in amorphous In–Ga–Zn oxides, and not in this film. At 34 sites r²SCAN's search was repeated with twice the effort and another seed. Of their 50 lowest barriers, 37 stayed within 0.05 eV. The rest moved by a median of 24%, and three several-fold, mostly as the defect began in another form. At the full cutoff and with opposite finite differences, 12 hops' r²SCAN prefactors moved by 0.08 of a decade (root mean square; 20%), but the harmonic approximation itself wasn't tested. Converged again in cells eight times as large, in r²SCAN at the lower cutoff, 61 barriers moved by 0.10 eV (root mean square; 12% of their mean), and most where the defect rearranges the film widely. Nine more had saddles whose filled level lay over r²SCAN's conduction edge or within 0.3 eV of it, and at least four of those ionised. Even with their electrons kept at the defect, the nine fell by 25% on average (17% in HSE06 at those structures), and two by over 75%. ", "lab_check": "Nothing that this method gives for defects in this film has been checked against measurements. Against six measured amorphous oxides with Sn or Mg, HSE06's gaps were on average 31% too narrow, and HISS's and DD-PBE0's 12 and 15% off (root mean squares). What follows is of the same method in oxides of In, Ga and Zn alone. We found no measurement of single hops in a film, or of H⁻'s, so only H⁺'s long-range diffusion was tested. For H⁺ in crystalline In₂O₃, HSE06's diffusivity at 450 °C was 6 times the measured one, within our bar of 30 times, but its activation energy was 44% (0.21 eV) too high, which misses our bar of 25%. In amorphous InGaZnO₄, HSE06's diffusivity (a geometric mean of eight cells) was off from four measured ones by a factor of 12 (from the logarithms' root mean square), within the bar of 30, being about 12 times too low at 100 °C and 19 times too high at 400. Its activation energy was 54% (0.44 eV) over the slope through those four, which misses the bar of 25%, and the other methods' were 46 to 68% over. The search was widened after the first comparison, in which HSE06 had a factor of 14 and 61%. The four are from one study, by way of a later paper's figure, of films rich in H whose ratio we took to be 1:1:1, and don't lie on one line: deuterium's slope up to 200 °C is 0.89 eV, and H's from 300 °C is 1.29. In crystalline ZnO, where we set no bar as measured slopes disagree, HSE06's diffusivity at 300 °C was about 85 times two measured ones, which traps may lower. Models of films' anneals and transistors' drift that were built on like calculations have missed their tests against measurements.", "cell": {"atoms": "In30 Hf10 Zn20 O85", "side_Å": 12.27, "film's_density_g/cm³": 7.16}, "site": "cell 4, site 89, an O that was chosen at random, apart from its cell's others", "charges": [{"charge": "+1", "start": {"hydrogen_is": "a hydroxyl", "hydrogen": [{"nearest_O_Å": 1.007, "next_O_Å": 1.62, "between_those_O_Å": 2.6, "nearest_O's_metals": "Zn at 2.04 Å (5 O), Hf at 2.08 Å (6 O)", "Bader_charge_e": 0.62}]}, "search": "19 relaxations at neighbouring places, 40 NEBs and 41 saddles", "hops": [{"hop": "the proton moves to another O", "saddles_on_the_way": 1, "H_moves_Å": [2.55], "film's_change": {"furthest_move": "O by 0.76 Å", "move_over_0.5_Å": "2 O and 1 Zn", "bonds_broken": "2 In–O", "bonds_made": "3 Zn–O"}, "saddle": {"its_unstable_mode_moves_most": "H", "hydrogen": [{"nearest_O_Å": 1.138, "next_O_Å": 1.35, "between_those_O_Å": 2.47, "nearest_O's_metals": "Zn at 1.95 Å (4 O), In at 2.21 Å (5 O), In at 2.27 Å (6 O)", "Bader_charge_e": 0.61}], "atoms_within_3.5_Å_of_the_moving_H_xyz": "H 0.00 0.00 0.00; O -0.94 0.61 0.19; O 1.04 -0.85 0.01; Zn -1.92 -0.85 -0.68; Hf 2.08 0.33 1.24; In -1.36 0.23 2.39; O 0.71 -0.25 2.70; O 1.43 2.21 1.16; Zn 0.84 -2.78 -0.45; O 1.26 0.32 -2.63; In -1.47 2.36 -1.05; O -1.35 -2.63 -0.82; O -1.80 -0.77 -2.65; O -1.45 -1.98 2.48", "imaginary_wavenumber_cm⁻¹": 552}, "end": {"hydrogen_is": "a hydroxyl", "hydrogen": [{"nearest_O_Å": 1.02, "next_O_Å": 1.56, "between_those_O_Å": 2.57, "nearest_O's_metals": "Hf at 2.08 Å (6 O), In at 2.14 Å (5 O)", "Bader_charge_e": 0.63}]}, "end_over_the_start_eV": {"r²SCAN": 0.34, "HSE06": 0.26, "DD-PBE0": 0.27, "HISS": 0.21, "HSE06, relaxed": 0.28}, "barrier_eV": {"r²SCAN": 0.79, "HSE06": 0.82, "DD-PBE0": 0.83, "HISS": 0.93, "HSE06, relaxed": 0.84}, "barrier's_range_across_methods": {"eV": 0.14, "percent_of_their_mean": 17}, "zero-point_change_eV": -0.12, "rates": {"100 °C": {"prefactor_THz": 1000.0, "log10_of_the_rate_per_second": {"r²SCAN": 4.4, "HSE06": 3.9, "DD-PBE0": 3.8, "HISS": 2.4, "HSE06, relaxed": 3.7}, "range_in_decades": 1.9, "H's_rate_over_D's": 2.6}, "250 °C": {"prefactor_THz": 480.0, "log10_of_the_rate_per_second": {"r²SCAN": 7.1, "HSE06": 6.7, "DD-PBE0": 6.7, "HISS": 5.7, "HSE06, relaxed": 6.6}, "range_in_decades": 1.4, "H's_rate_over_D's": 2.0}, "400 °C": {"prefactor_THz": 320.0, "log10_of_the_rate_per_second": {"r²SCAN": 8.6, "HSE06": 8.3, "DD-PBE0": 8.3, "HISS": 7.5, "HSE06, relaxed": 8.2}, "range_in_decades": 1.1, "H's_rate_over_D's": 1.8}}}, {"hop": "the proton moves to another O", "saddles_on_the_way": 1, "H_moves_Å": [1.13], "film's_change": {"furthest_move": "O by 1.41 Å", "move_over_0.5_Å": "7 O", "bonds_broken": "2 In–O, 1 Hf–O and 3 Zn–O", "bonds_made": "1 In–O, 1 Hf–O and 5 Zn–O"}, "saddle": {"its_unstable_mode_moves_most": "H", "hydrogen": [{"nearest_O_Å": 1.205, "next_O_Å": 1.25, "between_those_O_Å": 2.45, "nearest_O's_metals": "Zn at 2.01 Å (4 O), Hf at 2.04 Å (6 O), Zn at 2.48 Å (5 O)", "Bader_charge_e": 0.62}], "atoms_within_3.5_Å_of_the_moving_H_xyz": "H 0.00 0.00 0.00; O 0.86 -0.20 0.82; O -0.91 -0.01 -0.86; Zn -2.22 0.08 0.60; Zn 1.75 -0.59 -1.46; Zn 0.69 -2.21 0.79; O 0.66 -2.20 -1.20; O 1.37 1.23 -1.90; O -2.17 -1.81 0.39; O -1.75 1.63 1.58; In -0.68 1.20 -2.54; Hf 1.62 1.08 2.21; Hf -1.47 -2.06 -1.57; O 1.26 2.73 1.13; Zn 1.79 2.75 -0.84", "imaginary_wavenumber_cm⁻¹": 931}, "end": {"hydrogen_is": "a hydroxyl", "hydrogen": [{"nearest_O_Å": 0.993, "next_O_Å": 1.77, "between_those_O_Å": 2.74, "nearest_O's_metals": "Zn at 2.00 Å (4 O), In at 2.10 Å (6 O), Hf at 2.32 Å (7 O)", "Bader_charge_e": 0.62}]}, "end_over_the_start_eV": {"r²SCAN": 1.04, "HSE06": 1.01, "DD-PBE0": 1.02, "HISS": 0.99}, "barrier_eV": {"r²SCAN": 1.24, "HSE06": 1.24, "DD-PBE0": 1.25, "HISS": 1.28, "HSE06, relaxed": 1.25}, "barrier's_range_across_methods": {"eV": 0.05, "percent_of_their_mean": 4}, "zero-point_change_eV": -0.08, "rates": {"100 °C": {"prefactor_THz": 51.0, "log10_of_the_rate_per_second": {"r²SCAN": -3.0, "HSE06": -3.1, "DD-PBE0": -3.2, "HISS": -3.6, "HSE06, relaxed": -3.2}, "range_in_decades": 0.6, "H's_rate_over_D's": 3.9}, "250 °C": {"prefactor_THz": 19.0, "log10_of_the_rate_per_second": {"r²SCAN": 1.4, "HSE06": 1.3, "DD-PBE0": 1.2, "HISS": 0.9, "HSE06, relaxed": 1.2}, "range_in_decades": 0.5, "H's_rate_over_D's": 2.6}, "400 °C": {"prefactor_THz": 12.0, "log10_of_the_rate_per_second": {"r²SCAN": 3.8, "HSE06": 3.8, "DD-PBE0": 3.7, "HISS": 3.4, "HSE06, relaxed": 3.7}, "range_in_decades": 0.4, "H's_rate_over_D's": 2.1}}, "notes": ["At the end, relaxing in HSE06 led to another structure, with a move of 0.6 Å, so that has no value."]}, {"hop": "the proton moves to another O", "saddles_on_the_way": 1, "H_moves_Å": [3.17], "film's_change": {"furthest_move": "O by 1.44 Å", "move_over_0.5_Å": "5 O and 2 Zn", "bonds_broken": "2 In–O and 2 Zn–O", "bonds_made": "1 In–O, 1 Hf–O and 5 Zn–O"}, "saddle": {"its_unstable_mode_moves_most": "H", "hydrogen": [{"nearest_O_Å": 1.216, "next_O_Å": 1.27, "between_those_O_Å": 2.48, "nearest_O's_metals": "Zn at 1.92 Å (4 O), In at 2.22 Å (6 O), Hf at 2.31 Å (7 O), Zn at 2.41 Å (5 O)", "Bader_charge_e": 0.59}], "atoms_within_3.5_Å_of_the_moving_H_xyz": "H 0.00 0.00 0.00; O -1.02 -0.61 -0.25; O 1.19 0.43 0.16; Zn 1.13 -1.67 -0.03; Zn -1.86 1.12 -0.22; O 0.98 -1.31 -2.01; O 0.19 -2.10 1.63; Zn 2.05 0.32 -1.87; O -1.17 2.55 0.78; Hf -1.14 -1.14 -2.49; O -1.76 0.97 -2.20; In -1.95 -1.77 1.40; Hf 2.02 1.86 1.39; O -1.46 -0.26 2.93; In 0.73 -0.75 3.12; O 0.68 1.50 2.94", "imaginary_wavenumber_cm⁻¹": 1110}, "end": {"hydrogen_is": "a hydroxyl", "hydrogen": [{"nearest_O_Å": 0.971, "next_O_Å": 1.88, "between_those_O_Å": 2.7, "nearest_O's_metals": "Zn at 1.95 Å (4 O), In at 2.19 Å (6 O), Hf at 2.35 Å (7 O)", "Bader_charge_e": 0.55}]}, "end_over_the_start_eV": {"r²SCAN": 0.99, "HSE06": 0.97, "DD-PBE0": 0.98, "HISS": 0.97, "HSE06, relaxed": 0.99}, "barrier_eV": {"r²SCAN": 1.33, "HSE06": 1.34, "DD-PBE0": 1.34, "HISS": 1.4, "HSE06, relaxed": 1.35}, "barrier's_range_across_methods": {"eV": 0.07, "percent_of_their_mean": 5}, "zero-point_change_eV": -0.11, "rates": {"100 °C": {"prefactor_THz": 1200.0, "log10_of_the_rate_per_second": {"r²SCAN": -2.9, "HSE06": -3.0, "DD-PBE0": -3.1, "HISS": -3.8, "HSE06, relaxed": -3.1}, "range_in_decades": 0.9, "H's_rate_over_D's": 4.9}, "250 °C": {"prefactor_THz": 320.0, "log10_of_the_rate_per_second": {"r²SCAN": 1.7, "HSE06": 1.6, "DD-PBE0": 1.6, "HISS": 1.1, "HSE06, relaxed": 1.5}, "range_in_decades": 0.7, "H's_rate_over_D's": 2.9}, "400 °C": {"prefactor_THz": 180.0, "log10_of_the_rate_per_second": {"r²SCAN": 4.3, "HSE06": 4.2, "DD-PBE0": 4.2, "HISS": 3.8, "HSE06, relaxed": 4.2}, "range_in_decades": 0.5, "H's_rate_over_D's": 2.2}}}]}, {"charge": "−1", "start": {"hydrogen_is": "H on metal", "hydrogen": [{"nearest_O_Å": 2.592, "its_metals": "Zn at 1.70 Å (4 O), Zn at 1.74 Å (4 O)", "Bader_charge_e": -0.48}]}, "search": "22 relaxations at neighbouring places, 16 NEBs and 23 saddles, after pooling with another search in this cell", "ionising": "It can give electrons to the conduction band, as it becomes a hydroxyl. In r²SCAN the lowest such way found has its top 1.65 eV over the start. That is only an upper bound, and has no rate, since the band lies well over its true edge at this k-point.", "hops": [{"hop": "H moves among the metals", "saddles_on_the_way": 1, "H_moves_Å": [4.01], "film's_change": {"furthest_move": "O by 1.02 Å", "move_over_0.5_Å": "2 O", "bonds_broken": "1 In–O", "bonds_made": "1 In–O and 1 Zn–O"}, "saddle": {"its_unstable_mode_moves_most": "H", "hydrogen": [{"nearest_O_Å": 2.279, "its_metals": "In at 1.88 Å (4 O), Zn at 2.19 Å (4 O), In at 2.27 Å (6 O), In at 2.36 Å (6 O)", "Bader_charge_e": -0.45}], "atoms_within_3.5_Å_of_the_moving_H_xyz": "H 0.00 0.00 0.00; In 0.98 -1.59 -0.18; Zn -2.06 -0.68 -0.34; In -0.33 0.73 -2.12; O -0.63 -1.45 -1.64; O 1.51 -0.64 1.66; O -1.87 1.34 -0.51; In 1.65 1.36 1.00; O 0.74 2.22 -0.86; O -0.20 1.54 2.26; Zn 0.03 -0.39 3.08; O 2.36 -1.35 -1.72; Zn -1.96 2.03 1.71", "imaginary_wavenumber_cm⁻¹": 328}, "end": {"hydrogen_is": "H on metal", "hydrogen": [{"nearest_O_Å": 2.496, "its_metals": "In at 1.75 Å (5 O), In at 1.89 Å (4 O)", "Bader_charge_e": -0.43}]}, "end_over_the_start_eV": {"r²SCAN": 1.06, "HSE06": 1.02, "DD-PBE0": 1.03, "HISS": 1.04, "HSE06, relaxed": 1.03}, "barrier_eV": {"r²SCAN": 1.52, "HSE06": 1.5, "DD-PBE0": 1.51, "HISS": 1.63, "HSE06, relaxed": 1.52}, "barrier's_range_across_methods": {"eV": 0.13, "percent_of_their_mean": 8}, "zero-point_change_eV": -0.03, "rates": {"100 °C": {"prefactor_THz": 3.0, "log10_of_the_rate_per_second": {"r²SCAN": -8.0, "HSE06": -7.8, "DD-PBE0": -7.9, "HISS": -9.5, "HSE06, relaxed": -8.1}, "range_in_decades": 1.7, "H's_rate_over_D's": 1.4}, "250 °C": {"prefactor_THz": 2.6, "log10_of_the_rate_per_second": {"r²SCAN": -2.2, "HSE06": -2.0, "DD-PBE0": -2.1, "HISS": -3.3, "HSE06, relaxed": -2.2}, "range_in_decades": 1.2, "H's_rate_over_D's": 1.3}, "400 °C": {"prefactor_THz": 2.4, "log10_of_the_rate_per_second": {"r²SCAN": 1.0, "HSE06": 1.2, "DD-PBE0": 1.1, "HISS": 0.2, "HSE06, relaxed": 1.0}, "range_in_decades": 1.0, "H's_rate_over_D's": 1.3}}}, {"hop": "from H on metal to a hydroxyl", "saddles_on_the_way": 1, "H_moves_Å": [2.5], "film's_change": {"furthest_move": "O by 0.65 Å", "move_over_0.5_Å": "1 O and 2 Zn", "bonds_broken": "2 Zn–O", "bonds_made": "1 Zn–O"}, "saddle": {"its_unstable_mode_moves_most": "H", "hydrogen": [{"nearest_O_Å": 1.441, "next_O_Å": 2.67, "between_those_O_Å": 2.89, "nearest_O's_metals": "In at 2.13 Å (6 O), In at 2.15 Å (6 O), In at 2.16 Å (6 O)", "its_metals": "Zn at 1.66 Å (3 O), Zn at 1.73 Å (3 O)", "Bader_charge_e": -0.07}], "atoms_within_3.5_Å_of_the_moving_H_xyz": "H 0.00 0.00 0.00; O -0.08 0.73 -1.24; Zn -0.41 -1.60 -0.21; Zn -0.34 0.61 1.58; O -1.93 1.68 0.76; In -2.18 1.07 -1.26; O 1.53 0.99 2.05; O 1.04 -2.01 -1.59; O -2.21 -1.15 -1.25; In 1.35 -0.13 -2.60; O 2.49 1.28 -1.23; In 0.79 2.69 -1.44; O 2.95 -1.34 1.05; Zn 1.67 -1.47 2.61", "imaginary_wavenumber_cm⁻¹": 1106}, "end": {"hydrogen_is": "a hydroxyl", "hydrogen": [{"nearest_O_Å": 0.995, "next_O_Å": 1.79, "between_those_O_Å": 2.76, "nearest_O's_metals": "In at 2.23 Å (6 O), In at 2.24 Å (6 O), In at 2.26 Å (6 O), Zn at 2.45 Å (4 O)", "Bader_charge_e": 0.59}], "trapped_electrons": {"of_the_highest_filled_level": "Zn with 3 O has 18% (and gains 0.52 e), Zn with 4 O has 16% (and gains 0.42 e), Zn with 3 O has 10% (and gains 0.24 e)", "closest_of_those_metals": "Zn–Zn at 2.56 Å, against 3.40 in the perfect film"}}, "end_over_the_start_eV": {"r²SCAN": 0.8, "HSE06": 0.83, "DD-PBE0": 0.83, "HISS": 1.04, "HSE06, relaxed": 0.84}, "barrier_eV": {"r²SCAN": 1.62, "HSE06": 1.75, "DD-PBE0": 1.76, "HISS": 1.97, "HSE06, relaxed": 1.75}, "barrier's_range_across_methods": {"eV": 0.35, "percent_of_their_mean": 20}, "zero-point_change_eV": -0.05, "rates": {"100 °C": {"prefactor_THz": 120.0, "log10_of_the_rate_per_second": {"r²SCAN": -7.8, "HSE06": -9.5, "DD-PBE0": -9.7, "HISS": -12.6, "HSE06, relaxed": -9.6}, "range_in_decades": 4.7, "H's_rate_over_D's": 2.5}, "250 °C": {"prefactor_THz": 59.0, "log10_of_the_rate_per_second": {"r²SCAN": -1.9, "HSE06": -3.1, "DD-PBE0": -3.2, "HISS": -5.2, "HSE06, relaxed": -3.1}, "range_in_decades": 3.4, "H's_rate_over_D's": 1.8}, "400 °C": {"prefactor_THz": 46.0, "log10_of_the_rate_per_second": {"r²SCAN": 1.5, "HSE06": 0.6, "DD-PBE0": 0.5, "HISS": -1.1, "HSE06, relaxed": 0.5}, "range_in_decades": 2.6, "H's_rate_over_D's": 1.6}}}, {"hop": "from H on metal to a hydroxyl", "saddles_on_the_way": 1, "H_moves_Å": [2.97], "film's_change": {"furthest_move": "O by 0.64 Å", "move_over_0.5_Å": "1 O and 1 Zn", "bonds_broken": "1 Zn–O"}, "saddle": {"its_unstable_mode_moves_most": "H", "hydrogen": [{"nearest_O_Å": 1.387, "next_O_Å": 2.46, "between_those_O_Å": 2.93, "nearest_O's_metals": "In at 2.05 Å (5 O), In at 2.09 Å (5 O), In at 2.47 Å (6 O)", "its_metals": "Zn at 1.59 Å (3 O), In at 2.39 Å (5 O)", "Bader_charge_e": 0.05}], "atoms_within_3.5_Å_of_the_moving_H_xyz": "H 0.00 0.00 0.00; O -0.73 -1.14 -0.31; Zn 0.25 1.13 -1.09; In -0.97 -1.29 1.76; O 1.18 -0.99 1.91; O -1.71 1.07 -1.96; Zn 2.06 0.76 1.81; O 1.57 0.23 -2.41; Zn 0.12 2.95 0.76; In -2.98 -0.20 -0.75; In -0.63 -2.51 -1.82; O 0.40 2.86 -1.92; O -1.59 0.24 3.09; O -3.09 -1.12 1.14", "imaginary_wavenumber_cm⁻¹": 1242}, "end": {"hydrogen_is": "a hydroxyl", "hydrogen": [{"nearest_O_Å": 0.976, "next_O_Å": 2.03, "between_those_O_Å": 2.65, "nearest_O's_metals": "In at 2.07 Å (5 O), In at 2.22 Å (5 O), Zn at 2.36 Å (4 O)", "Bader_charge_e": 0.59}], "trapped_electrons": {"of_the_highest_filled_level": "Zn with 4 O has 18% (and gains 0.49 e), Zn with 3 O has 15% (and gains 0.42 e), Zn with 4 O has 10% (and gains 0.22 e)", "closest_of_those_metals": "Zn–Zn at 2.51 Å, against 3.06 in the perfect film"}}, "end_over_the_start_eV": {"r²SCAN": 0.89, "HSE06": 0.86, "DD-PBE0": 0.87, "HISS": 1.06, "HSE06, relaxed": 0.86}, "barrier_eV": {"r²SCAN": 2.09, "HSE06": 2.22, "DD-PBE0": 2.24, "HISS": 2.47, "HSE06, relaxed": 2.22}, "barrier's_range_across_methods": {"eV": 0.38, "percent_of_their_mean": 17}, "zero-point_change_eV": -0.07, "rates": {"100 °C": {"prefactor_THz": 730.0, "log10_of_the_rate_per_second": {"r²SCAN": -13.3, "HSE06": -15.1, "DD-PBE0": -15.4, "HISS": -18.5, "HSE06, relaxed": -15.2}, "range_in_decades": 5.2, "H's_rate_over_D's": 3.4}, "250 °C": {"prefactor_THz": 290.0, "log10_of_the_rate_per_second": {"r²SCAN": -5.6, "HSE06": -6.9, "DD-PBE0": -7.1, "HISS": -9.3, "HSE06, relaxed": -7.0}, "range_in_decades": 3.7, "H's_rate_over_D's": 2.0}, "400 °C": {"prefactor_THz": 210.0, "log10_of_the_rate_per_second": {"r²SCAN": -1.3, "HSE06": -2.3, "DD-PBE0": -2.4, "HISS": -4.2, "HSE06, relaxed": -2.3}, "range_in_decades": 2.9, "H's_rate_over_D's": 1.7}}, "notes": ["At the end, in r²SCAN, the highest filled level lies over the conduction edge or within 0.3 eV of it, so in a larger cell the band may take its electrons."]}]}], "note_on_the_runs": "A run of rough relaxations has up to four, with the time of all and the steps of the longest.", "run_times": ["rough r²SCAN relaxations of a search, in our DFT code, 11 runs (146 atoms): 169 to 894 s each on 4 vCPUs (AMD EPYC, Intel Xeon).", "rough r²SCAN bands, with their saddles and descents, in our DFT code, 56 runs (146 atoms): 144 to 4,110 s each on 4 vCPUs (AMD EPYC, Intel Xeon).", "r²SCAN saddle search and single point, in our DFT code, 7 runs (146 atoms): 274 to 545 s each on 8 vCPUs (AMD EPYC, AMD EPYC 9755, Intel Xeon).", "single points in HSE06, DD-PBE0, HISS, with the search for lower states, in our DFT code, 12 runs (146 atoms): 43 to 135 s each on one H100.", "HSE06 saddle search and single point, in our DFT code, 6 runs (146 atoms): 28 to 34 s each on one H100.", "r²SCAN relaxation and single point, in our DFT code, 6 runs (146 atoms): 272 to 379 s each on 8 vCPUs (AMD EPYC, AMD EPYC 9755, Intel Xeon).", "HSE06 relaxation and single point, in our DFT code, 6 runs (146 atoms): 22 to 49 s each on one H100.", "the whole cell's rough r²SCAN force constants, by finite differences, in our DFT code, 8 runs (146 atoms): 153 to 255 s each on one H100.", "a rough r²SCAN saddle and its descents, in our DFT code (146 atoms): 784 s on 4 vCPUs (Intel Xeon)."]}